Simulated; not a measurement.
{"material": "Cmcm Hf₃AlN(001) on Pnma Ni₂Si(001)", "family": "joints between two conductors", "design": {"substrate": "Ni2Si", "film": "Hf3AlN", "fit": 1}, "method": "One abrupt interface between two stoichiometric slabs in vacuum, at 0 K, with the film strained to the substrate. Indices are on the axes of each space group's standard setting. Each crystal was relaxed beforehand in r²SCAN+rVV10 in VASP. The learned potential PET-MAD ranked its faces and endings, and with D3 chose the arrangement, and but for magnetic metals and some other magnets set the film's thinning and inner displacements and each slab's far face, which DFT holds as they are. r²SCAN+rVV10 in our DFT code (PAW, 480 eV, dipole correction) relaxed up to 6 Å on each side of the interface, and the same atoms of each slab alone, for up to three pairs of endings. The values are those of the pair with the highest work of separation less the cost of its two cuts, which is the potential's less what the bare slabs gain in DFT.", "check_against_measurements": {"summary": "The works were compared with published values for 30 pairs. The 6 pairs of solid elements, whose values rest on estimated surface energies, were 0.27 J/m² off (root mean square), but the 24 of a metal on a carbide, nitride or boride, mostly measured as liquid drops and then raised by 28% (the median by which the solid metals' calculated surface energies exceed their liquids' measured surface tensions), were 1.3 J/m² too high on average, and their differences hardly beat predicting none (1.15 against 1.26 J/m²). The work functions of 41 faces, nearly all of elements, were 0.31 eV off, and 0.11 eV too low on average. Works between other compounds, and the distance, are unchecked. About a fifth of the library was added after this comparison: most of its magnets, ordered alloys and semimetals, every crystal of over 24 atoms, and those with Pr, Nd or a noble gas.", "properties": {"work of separation": {"bar": "missed, with an error in a change of 1.18 J/m², against a bar of 0.45 and 1.44 for predicting no change", "least_change_taken_as_resolved": "1.45 J/m²"}, "contact potential": {"bar": "missed, with an error in a change of 0.41 eV, against a bar of 0.30 and 0.82 for predicting no change", "least_change_taken_as_resolved": "0.45 eV"}}}, "warnings": ["Nothing tests how far the two crystals would react in time, or whether this interface could be grown. Other faces, endings or oxygen contents can give very different values."], "caution": "Some of these results are doubtful; see the notes after them.", "substrate": {"formula": "Ni2Si", "space_group": "Pnma", "lattice_lengths_A": [4.913, 3.698, 6.996], "face": "(001)", "cells_in_the_ending": 1, "outer_planes_before_relaxing": "Ni, Si at 0.4 Å, Ni at 1.0 Å, Ni at 1.6 Å", "on_the_relaxed_bare_face": "each element's outermost atom lies at a depth of 0.0 Å for Ni and 0.2 Å for Si", "bare_work_function_eV": 4.57}, "film": {"formula": "Hf3AlN", "space_group": "Cmcm", "lattice_lengths_A": [3.295, 11.325, 8.834], "face": "(001)", "cells_in_the_ending": 1, "outer_planes_before_relaxing": "HfAl, Hf at 1.8 Å, N at 2.2 Å, Hf at 2.6 Å", "on_the_relaxed_bare_face": "each element's outermost atom lies at a depth of 0.0 Å for Al, 0.3 Å for Hf and 2.4 Å for N", "note": "The lattice lengths are the unstrained crystal's, and the bare levels the strained film's.", "bare_work_function_eV": 4.01}, "fit": "6 cells of Hf₃AlN(001) on 6 of Ni₂Si(001), with [100] along [100], in 109.0 Å² and 234 atoms; the film is strained by −0.6% and −2.0% in the plane and +1.3% along its normal", "values": {"work_of_separation_J_per_m2": 3.84, "shortest_distance_across_A": 2.3, "contact_potential_eV": -0.56}, "standard_errors": {"work_of_separation_J_per_m2": 0.04, "contact_potential_eV": 0.09, "shortest_distance_across_A": 0.01}, "definitions": {"work_of_separation_J_per_m2": "The energy to part the interface into two relaxed slabs, with the film still strained.", "shortest_distance_across_A": "The shortest distance between an atom of the substrate and one of the film.", "contact_potential_eV": "The film's work function less the substrate's, on the bare faces that join.", "standard_errors": "Rough allowances for tied endings, a field in a slab, charge in r²SCAN's bands or a semimetal's gap on the k-mesh. They aren't statistical, and leave out the method's own error."}, "search": ["the learned potential PET-MAD, with D3's dispersion, relaxed 48 placings of 6 pairs of endings, and has a work of separation of 4.03 J/m² for this one", "Ni₂Si ends, before relaxing and in one cell of its face, in Ni, Si at 0.4 Å, Ni at 1.0 Å, Ni at 1.6 Å", "Hf₃AlN ends, before relaxing and in one cell of its face, in HfAl, Hf at 1.8 Å, N at 2.2 Å, Hf at 2.6 Å"], "other_endings": ["in the same DFT with Ni₂Si ending in Ni, Si at 0.6 Å, Ni at 1.0 Å, Ni at 1.9 Å, which ranks 0.10 J/m² behind: contact potential −0.73 eV and work of separation 3.75 J/m², with a bare work function of 4.74 eV for Ni₂Si and Al–Ni nearest across (its joined cell's furthest atom, of Al, moved 1.70 Å; less sure, for a rearranged joined cell)", "in the same DFT with Hf₃AlN ending in Hf, N at 0.4 Å, Hf at 0.7 Å, HfAl at 2.6 Å, which ranks 0.42 J/m² behind: contact potential −0.88 eV and work of separation 3.43 J/m², with a bare work function of 3.69 eV for Hf₃AlN and N–Ni nearest across (its joined cell's furthest atom, of Ni, moved 0.64 Å)", "another pair of endings ties with the first, in this ranking or in the potential's alone, so its values could have come first"], "bonding": "shortest distance across 2.30 Å (Al–Ni, the film's atom first); contacts within 1.17 times their covalent radii and 0.7 Å of both atoms' shortest: Al–Ni 11.9 per nm² at 2.30–2.83 Å, Al–Si 5.5 per nm² at 2.43–2.70 Å, Hf–Ni 17.4 per nm² at 2.50–3.19 Å, Hf–Si 6.4 per nm² at 2.66–3.22 Å", "structure": {"cell_A": [[0.0, 9.826, 0.0], [-11.094, 0.0, 0.0], [0.0, 0.0, 40.32]], "symbols": "Ni Si Ni Ni Si Ni Ni Si Ni Ni Si Ni Ni Si Ni Ni Si Ni Ni Si Ni Ni Si Ni Ni Si Ni Ni Si Ni Ni Si Ni Ni Si Ni Ni Si Ni Ni Si Ni Ni Si Ni Ni Si Ni Ni Si Ni Ni Si Ni Ni Si Ni Ni Si Ni Ni Si Ni Ni Si Ni Ni Si Ni Ni Si Ni Ni Si Ni Ni Si Ni Ni Si Ni Ni Si Ni Ni Si Ni Ni Si Ni Ni Si Ni Ni Si Ni Ni Si Ni Ni Si Ni Ni Si Ni Ni Si Ni Ni Si Ni Ni Si Ni Ni Si Ni Ni Si Ni Ni Si Ni Ni Si Ni Ni Si Ni Ni Si Ni Ni Si Ni Ni Si Ni Ni Si Ni Ni Si Ni Hf N Hf Hf Al Hf N Hf Hf Al Hf N Hf Hf Al Hf N Hf Hf Al Hf N Hf Hf Al Hf N Hf Hf Al Hf N Hf Hf Al Hf N Hf Hf Al Hf N Hf Hf Al Hf N Hf Hf Al Hf N Hf Hf Al Hf N Hf Hf Al Hf N Hf Hf Al Hf N Hf Hf Al Hf N Hf Hf Al Hf N Hf Hf Al Hf N Hf Hf Al Hf N Hf Hf Al", "substrate_atoms": 144, "positions_from_the_learned_potential_A": [[-6.47, 1.61, 7.15], [-6.47, 3.96, 7.36], [-4.62, 0.25, 8.09], [-4.62, 2.74, 8.46], [-6.47, 1.53, 9.32], [-6.47, 4.1, 9.66], [-4.62, 0.86, 10.49], [-4.62, 3.45, 10.82], [-6.47, 2.25, 11.55], [-6.47, 4.7, 12.11], [-4.62, 1.03, 12.76], [-4.62, 3.3, 13.14], [-6.47, 1.62, 13.97], [-6.47, 3.89, 14.35], [-4.62, 0.19, 14.97], [-4.63, 2.66, 15.54], [-6.5, 1.44, 16.2], [-6.45, 4.07, 16.57], [-4.68, 0.84, 17.33], [-4.76, 3.18, 17.8], [-6.25, 2.23, 19.36], [-6.36, 4.65, 19.0], [-4.48, 0.66, 19.5], [-4.01, 2.44, 20.74], [-6.47, 6.52, 7.15], [-6.47, 8.87, 7.36], [-4.62, 5.16, 8.09], [-4.62, 7.66, 8.46], [-6.47, 6.45, 9.32], [-6.47, 9.01, 9.66], [-4.62, 5.77, 10.49], [-4.62, 8.36, 10.82], [-6.47, 7.17, 11.55], [-6.47, 9.62, 12.11], [-4.62, 5.94, 12.76], [-4.62, 8.21, 13.14], [-6.47, 6.53, 13.97], [-6.47, 8.8, 14.35], [-4.61, 5.13, 14.99], [-4.62, 7.59, 15.61], [-6.46, 6.38, 16.24], [-6.46, 8.98, 16.7], [-4.66, 5.68, 17.45], [-4.64, 8.41, 18.02], [-6.49, 7.11, 18.5], [-6.66, 9.46, 19.38], [-4.76, 6.18, 19.86], [-4.47, 8.42, 20.45], [-2.77, 1.61, 7.15], [-2.77, 3.96, 7.36], [-0.93, 0.25, 8.09], [-0.92, 2.74, 8.46], [-2.77, 1.53, 9.32], [-2.77, 4.1, 9.66], [-0.92, 0.86, 10.49], [-0.92, 3.45, 10.82], [-2.77, 2.25, 11.55], [-2.77, 4.7, 12.11], [-0.92, 1.03, 12.76], [-0.92, 3.3, 13.14], [-2.77, 1.62, 13.97], [-2.77, 3.89, 14.35], [-0.93, 0.2, 15.01], [-0.94, 2.66, 15.58], [-2.76, 1.4, 16.21], [-2.82, 4.05, 16.72], [-0.89, 0.77, 17.42], [-0.92, 3.43, 17.79], [-2.81, 2.0, 18.46], [-3.63, 4.35, 19.32], [-0.84, 0.97, 19.65], [-1.38, 3.2, 19.98], [-2.77, 6.52, 7.15], [-2.77, 8.87, 7.36], [-0.93, 5.16, 8.09], [-0.92, 7.66, 8.46], [-2.77, 6.45, 9.32], [-2.77, 9.01, 9.66], [-0.92, 5.77, 10.49], [-0.92, 8.36, 10.82], [-2.77, 7.17, 11.55], [-2.77, 9.62, 12.11], [-0.92, 5.94, 12.76], [-0.92, 8.21, 13.14], [-2.77, 6.53, 13.97], [-2.77, 8.8, 14.35], [-0.93, 5.11, 15.02], [-0.91, 7.57, 15.56], [-2.8, 6.35, 16.25], [-2.8, 8.93, 16.7], [-0.94, 5.81, 17.42], [-0.86, 8.29, 17.78], [-2.92, 6.98, 18.59], [-2.41, 9.29, 19.27], [-1.63, 5.36, 19.53], [-0.68, 7.34, 19.79], [-10.17, 1.61, 7.15], [-10.17, 3.96, 7.36], [-8.32, 0.25, 8.09], [-8.32, 2.74, 8.46], [-10.17, 1.53, 9.32], [-10.17, 4.1, 9.66], [-8.32, 0.86, 10.49], [-8.32, 3.45, 10.82], [-10.17, 2.25, 11.55], [-10.17, 4.7, 12.11], [-8.32, 1.03, 12.76], [-8.32, 3.3, 13.14], [-10.17, 1.62, 13.97], [-10.17, 3.89, 14.35], [-8.32, 0.21, 15.03], [-8.3, 2.67, 15.58], [-10.15, 1.48, 16.29], [-10.12, 3.98, 16.69], [-8.27, 0.9, 17.51], [-8.16, 3.28, 17.87], [-10.2, 2.25, 18.67], [-10.45, 4.81, 19.19], [-8.34, 1.29, 19.76], [-8.44, 3.61, 20.07], [-10.17, 6.52, 7.15], [-10.17, 8.87, 7.36], [-8.32, 5.16, 8.09], [-8.32, 7.66, 8.46], [-10.17, 6.45, 9.32], [-10.17, 9.01, 9.66], [-8.32, 5.77, 10.49], [-8.32, 8.36, 10.82], [-10.17, 7.17, 11.55], [-10.17, 9.62, 12.11], [-8.32, 5.94, 12.76], [-8.32, 8.21, 13.14], [-10.17, 6.53, 13.97], [-10.17, 8.8, 14.35], [-8.32, 5.11, 14.95], [-8.33, 7.59, 15.63], [-10.14, 6.23, 16.19], [-10.12, 9.04, 16.65], [-8.26, 5.56, 17.34], [-8.27, 8.45, 17.97], [-9.96, 7.09, 18.28], [-9.98, 9.48, 19.31], [-8.25, 5.95, 19.5], [-9.53, 7.23, 20.8], [-1.33, 0.71, 33.17], [-5.47, 7.26, 33.01], [-3.99, 8.9, 32.57], [-0.3, 8.9, 30.66], [-2.64, 0.71, 30.68], [-3.97, 8.9, 28.77], [-5.41, 7.26, 28.44], [-1.31, 0.71, 28.09], [-4.95, 0.68, 26.18], [-2.64, 8.89, 26.15], [-1.33, 0.72, 24.2], [-5.46, 7.25, 23.87], [-3.99, 8.84, 23.52], [-0.27, 8.96, 21.75], [-2.69, 0.63, 21.5], [-6.87, 2.35, 33.17], [-11.02, 8.9, 33.01], [-9.54, 0.71, 32.57], [-5.85, 0.71, 30.66], [-8.19, 2.35, 30.68], [-9.51, 0.71, 28.77], [-10.96, 8.89, 28.44], [-6.85, 2.34, 28.09], [-10.54, 2.33, 26.24], [-8.19, 0.7, 26.23], [-6.79, 2.36, 24.39], [-10.97, 8.89, 23.97], [-9.5, 0.71, 23.78], [-5.91, 0.72, 21.77], [-8.1, 2.42, 22.03], [-1.33, 3.98, 33.17], [-5.47, 0.71, 33.01], [-3.99, 2.35, 32.57], [-0.3, 2.35, 30.66], [-2.64, 3.98, 30.68], [-3.97, 2.35, 28.77], [-5.41, 0.71, 28.44], [-1.31, 3.98, 28.09], [-4.94, 4.0, 26.19], [-2.64, 2.33, 26.17], [-1.33, 3.96, 24.26], [-5.39, 0.7, 23.95], [-3.95, 2.35, 23.57], [-10.91, 2.32, 21.7], [-2.66, 4.14, 21.68], [-6.87, 5.62, 33.17], [-11.02, 2.35, 33.01], [-9.54, 3.98, 32.57], [-5.85, 3.98, 30.66], [-8.19, 5.62, 30.68], [-9.51, 3.98, 28.77], [-10.96, 2.34, 28.44], [-6.85, 5.62, 28.09], [-10.55, 5.65, 26.21], [-8.19, 4.0, 26.25], [-6.87, 5.6, 24.27], [-10.97, 2.32, 24.02], [-9.55, 3.96, 23.86], [-5.81, 4.02, 21.6], [-8.39, 5.28, 21.84], [-1.33, 7.26, 33.17], [-5.47, 3.99, 33.01], [-3.99, 5.62, 32.57], [-0.3, 5.62, 30.66], [-2.64, 7.26, 30.68], [-3.97, 5.62, 28.77], [-5.41, 3.98, 28.44], [-1.31, 7.26, 28.09], [-5.0, 7.26, 26.17], [-2.64, 5.64, 26.17], [-1.33, 7.26, 24.22], [-5.39, 4.0, 23.91], [-3.99, 5.67, 23.61], [-0.2, 5.56, 21.81], [-2.58, 7.28, 21.35], [-6.87, 8.9, 33.17], [-11.02, 5.62, 33.01], [-9.54, 7.26, 32.57], [-5.85, 7.26, 30.66], [-8.19, 8.9, 30.68], [-9.51, 7.26, 28.77], [-10.96, 5.62, 28.44], [-6.85, 8.89, 28.09], [-10.55, 8.88, 26.2], [-8.2, 7.26, 26.18], [-6.88, 8.91, 24.28], [-10.97, 5.64, 24.01], [-9.48, 7.28, 23.58], [-6.38, 7.29, 21.7], [-8.47, 9.25, 21.47]], "relaxed_positions_A": [[-6.47, 1.61, 7.15], [-6.47, 3.96, 7.36], [-4.62, 0.25, 8.09], [-4.62, 2.74, 8.46], [-6.47, 1.53, 9.32], [-6.47, 4.1, 9.66], [-4.62, 0.86, 10.49], [-4.62, 3.45, 10.82], [-6.47, 2.25, 11.55], [-6.47, 4.7, 12.11], [-4.62, 1.03, 12.76], [-4.62, 3.3, 13.14], [-6.47, 1.62, 13.97], [-6.47, 3.89, 14.35], [-4.62, 0.18, 14.96], [-4.64, 2.65, 15.59], [-6.5, 1.4, 16.2], [-6.45, 4.07, 16.59], [-4.69, 0.82, 17.34], [-4.77, 3.21, 17.85], [-6.3, 2.22, 19.33], [-6.36, 4.66, 19.06], [-4.49, 0.67, 19.51], [-4.02, 2.49, 20.67], [-6.47, 6.52, 7.15], [-6.47, 8.87, 7.36], [-4.62, 5.16, 8.09], [-4.62, 7.66, 8.46], [-6.47, 6.45, 9.32], [-6.47, 9.01, 9.66], [-4.62, 5.77, 10.49], [-4.62, 8.36, 10.82], [-6.47, 7.17, 11.55], [-6.47, 9.62, 12.11], [-4.62, 5.94, 12.76], [-4.62, 8.21, 13.14], [-6.47, 6.53, 13.97], [-6.47, 8.8, 14.35], [-4.62, 5.12, 14.98], [-4.62, 7.58, 15.63], [-6.47, 6.36, 16.24], [-6.46, 8.96, 16.71], [-4.67, 5.7, 17.46], [-4.67, 8.38, 18.07], [-6.54, 7.08, 18.49], [-6.63, 9.45, 19.38], [-4.75, 6.18, 19.86], [-4.4, 8.44, 20.48], [-2.77, 1.61, 7.15], [-2.77, 3.96, 7.36], [-0.93, 0.25, 8.09], [-0.92, 2.74, 8.46], [-2.77, 1.53, 9.32], [-2.77, 4.1, 9.66], [-0.92, 0.86, 10.49], [-0.92, 3.45, 10.82], [-2.77, 2.25, 11.55], [-2.77, 4.7, 12.11], [-0.92, 1.03, 12.76], [-0.92, 3.3, 13.14], [-2.77, 1.62, 13.97], [-2.77, 3.89, 14.35], [-0.93, 0.2, 14.98], [-0.94, 2.66, 15.6], [-2.76, 1.36, 16.21], [-2.83, 4.04, 16.71], [-0.89, 0.78, 17.42], [-0.93, 3.45, 17.8], [-2.81, 2.02, 18.43], [-3.56, 4.41, 19.29], [-0.83, 0.97, 19.67], [-1.38, 3.2, 19.99], [-2.77, 6.52, 7.15], [-2.77, 8.87, 7.36], [-0.93, 5.16, 8.09], [-0.92, 7.66, 8.46], [-2.77, 6.45, 9.32], [-2.77, 9.01, 9.66], [-0.92, 5.77, 10.49], [-0.92, 8.36, 10.82], [-2.77, 7.17, 11.55], [-2.77, 9.62, 12.11], [-0.92, 5.94, 12.76], [-0.92, 8.21, 13.14], [-2.77, 6.53, 13.97], [-2.77, 8.8, 14.35], [-0.93, 5.11, 14.99], [-0.92, 7.58, 15.59], [-2.81, 6.32, 16.26], [-2.83, 8.92, 16.71], [-0.94, 5.81, 17.43], [-0.88, 8.31, 17.78], [-2.9, 6.99, 18.6], [-2.44, 9.35, 19.24], [-1.57, 5.4, 19.58], [-0.68, 7.41, 19.8], [-10.17, 1.61, 7.15], [-10.17, 3.96, 7.36], [-8.32, 0.25, 8.09], [-8.32, 2.74, 8.46], [-10.17, 1.53, 9.32], [-10.17, 4.1, 9.66], [-8.32, 0.86, 10.49], [-8.32, 3.45, 10.82], [-10.17, 2.25, 11.55], [-10.17, 4.7, 12.11], [-8.32, 1.03, 12.76], [-8.32, 3.3, 13.14], [-10.17, 1.62, 13.97], [-10.17, 3.89, 14.35], [-8.32, 0.21, 15.02], [-8.29, 2.67, 15.61], [-10.15, 1.48, 16.29], [-10.12, 3.97, 16.69], [-8.26, 0.94, 17.53], [-8.18, 3.32, 17.93], [-10.2, 2.24, 18.66], [-10.46, 4.79, 19.16], [-8.35, 1.26, 19.81], [-8.51, 3.59, 20.15], [-10.17, 6.52, 7.15], [-10.17, 8.87, 7.36], [-8.32, 5.16, 8.09], [-8.32, 7.66, 8.46], [-10.17, 6.45, 9.32], [-10.17, 9.01, 9.66], [-8.32, 5.77, 10.49], [-8.32, 8.36, 10.82], [-10.17, 7.17, 11.55], [-10.17, 9.62, 12.11], [-8.32, 5.94, 12.76], [-8.32, 8.21, 13.14], [-10.17, 6.53, 13.97], [-10.17, 8.8, 14.35], [-8.32, 5.11, 14.93], [-8.34, 7.58, 15.66], [-10.16, 6.23, 16.18], [-10.13, 9.05, 16.65], [-8.28, 5.57, 17.34], [-8.29, 8.49, 17.99], [-9.97, 7.09, 18.28], [-9.99, 9.51, 19.34], [-8.29, 5.87, 19.51], [-9.51, 7.24, 20.77], [-1.3, 0.72, 33.2], [-5.44, 7.27, 33.04], [-3.96, 8.91, 32.6], [-0.27, 8.91, 30.69], [-2.61, 0.72, 30.71], [-3.94, 8.91, 28.8], [-5.38, 7.27, 28.47], [-1.28, 0.72, 28.12], [-4.92, 0.7, 26.21], [-2.63, 8.9, 26.19], [-1.31, 0.73, 24.25], [-5.43, 7.26, 23.9], [-3.97, 8.86, 23.54], [-0.25, 8.97, 21.77], [-2.69, 0.69, 21.53], [-6.84, 2.36, 33.2], [-10.99, 8.91, 33.04], [-9.51, 0.72, 32.6], [-5.82, 0.72, 30.69], [-8.16, 2.36, 30.71], [-9.48, 0.72, 28.8], [-10.93, 8.9, 28.47], [-6.82, 2.35, 28.12], [-10.5, 2.34, 26.27], [-8.16, 0.72, 26.26], [-6.76, 2.37, 24.41], [-10.96, 8.89, 24.0], [-9.5, 0.71, 23.81], [-5.88, 0.71, 21.8], [-8.08, 2.37, 22.05], [-1.3, 3.99, 33.2], [-5.44, 0.72, 33.04], [-3.96, 2.36, 32.6], [-0.27, 2.36, 30.69], [-2.61, 3.99, 30.71], [-3.94, 2.36, 28.8], [-5.38, 0.72, 28.47], [-1.28, 3.99, 28.12], [-4.92, 4.01, 26.22], [-2.63, 2.35, 26.21], [-1.3, 3.98, 24.29], [-5.37, 0.72, 23.98], [-3.93, 2.37, 23.58], [-10.89, 2.33, 21.71], [-2.66, 4.15, 21.71], [-6.84, 5.63, 33.2], [-10.99, 2.36, 33.04], [-9.51, 3.99, 32.6], [-5.82, 3.99, 30.69], [-8.16, 5.63, 30.71], [-9.48, 3.99, 28.8], [-10.93, 2.35, 28.47], [-6.82, 5.63, 28.12], [-10.49, 5.64, 26.24], [-8.16, 4.0, 26.27], [-6.84, 5.61, 24.3], [-10.97, 2.33, 24.05], [-9.52, 3.96, 23.86], [-5.8, 4.01, 21.64], [-8.33, 5.33, 21.88], [-1.3, 7.27, 33.2], [-5.44, 4.0, 33.04], [-3.96, 5.63, 32.6], [-0.27, 5.63, 30.69], [-2.61, 7.27, 30.71], [-3.94, 5.63, 28.8], [-5.38, 3.99, 28.47], [-1.28, 7.27, 28.12], [-4.95, 7.27, 26.2], [-2.62, 5.64, 26.21], [-1.3, 7.27, 24.27], [-5.37, 4.01, 23.94], [-3.96, 5.67, 23.65], [-0.14, 5.56, 21.82], [-2.56, 7.25, 21.45], [-6.84, 8.91, 33.2], [-10.99, 5.63, 33.04], [-9.51, 7.27, 32.6], [-5.82, 7.27, 30.69], [-8.16, 8.91, 30.71], [-9.48, 7.27, 28.8], [-10.93, 5.63, 28.47], [-6.82, 8.9, 28.12], [-10.5, 8.9, 26.23], [-8.18, 7.27, 26.22], [-6.85, 8.92, 24.31], [-10.95, 5.65, 24.04], [-9.46, 7.29, 23.6], [-6.31, 7.3, 21.72], [-8.45, 9.22, 21.53]], "largest_force_eV_per_A": 0.045}, "notes_on_the_results": {"warnings": ["The joined cell has rearranged, moving an atom of Ni in Ni₂Si by 1.7 Å, and another search could end elsewhere."]}, "run_times": ["structure search with the learned potential PET-MAD and D3 (234 atoms): 685 s on 16 vCPUs (AMD EPYC).", "r²SCAN+rVV10 relaxation of a slab in our DFT code, 7 runs (90 to 234 atoms): 49 to 2,123 s each on 16 vCPUs (AMD EPYC).", "r²SCAN+rVV10 single point of a slab in our DFT code, 3 runs (234 atoms): 670 to 785 s each on 60 vCPUs (AMD EPYC, Intel Xeon).", "r²SCAN+rVV10 single point of a slab in our DFT code, 4 runs (90 to 144 atoms): 130 to 397 s each on 16 vCPUs (AMD EPYC, Intel Xeon)."]}